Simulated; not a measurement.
{"formula": "Cr3RuRh2", "space_group": "P4/mmm", "property": "magnetic ground state among collinear orders", "method": {"name": "r²SCAN", "program": "dft", "known_error": "On metals of V to Ni other than oxides and halides in our tests, it told rightly whether a magnet has a net moment or is an antiferromagnet in 82 of 96, made strong magnets' net moments 14% too large on average, and gave moments to 13 of 22 that have no magnetic order. Its competing phases and elements may have used any of our builds. Put on one zero, their energies agreed within 0.13 meV per atom in nine of ten, but about one magnetic run in fifty ended in another state."}, "notes": ["The moments are spins alone, and a site's is that within a sphere whose radius is about 0.4 of its atom's shortest bond.", "A label such as Cr1 counts that element's sites, in the structure's order.", "r²SCAN puts the magnetic metals Cr, Fe and Co too low in energy beside many of their compounds, so one that has been made can seem unstable, most of all where that element is among its competing phases.", "Plain r²SCAN's moments in the antiferromagnetic metals that we tested were about right where the measured ones are large, but 1 to 2 μB too high where those are about 2 μB or less. Plain r²SCAN also gives moments, small or large, to many metals that have no magnetic order.", "r²SCAN's large moments on Cr made several metals' volumes over 5% too large in our tests."], "caution": "Some of these results are doubtful; see the notes after them.", "structure": {"cell": {"a": 2.714, "c": 11.007}, "sites": [["Cr", "1a", 0, 0, 0], ["Cr", "2g", 0, 0, 0.3341], ["Ru", "1d", 0.5, 0.5, 0.5], ["Rh", "2h", 0.5, 0.5, 0.1677]], "relaxed_in": "r²SCAN", "starting_structure": "a calculated one from the Alexandria database"}, "values": {"magnetic_order": "antiferromagnetic", "kind_of_order_is_decided_in_this_method": true, "net_moment_μB_per_formula_unit": 0.0, "site_moments_μB": {"Cr1": [2.9, -2.9], "Cr2": [2.73, -2.73]}, "list_of_orders": [{"order": "the ground state's order (spins opposed in all of the Cr1–Cr1 pairs at 2.71 Å, none of the Cr1–Cr2 pairs at 3.67 Å and none of the Cr2–Cr2 pairs at 3.68 Å)", "energy_meV_per_magnetic_atom": -237}, {"order": "spins opposed in all of the Cr1–Cr1 pairs at 2.71 Å, none of the Cr1–Cr2 pairs at 3.67 Å and all of the Cr2–Cr2 pairs at 3.68 Å", "energy_meV_per_magnetic_atom": -224}, {"order": "spins opposed in all of the Cr1–Cr1 pairs at 2.71 Å, all of the Cr1–Cr2 pairs at 3.67 Å and none of the Cr2–Cr2 pairs at 3.68 Å", "energy_meV_per_magnetic_atom": -180}, {"order": "parallel spins on Cr1 and Cr2 with Ru opposed", "energy_meV_per_magnetic_atom": 0}]}, "ground_state": {"method": "r²SCAN", "program": "dft", "energy_above_hull_meV_per_atom": 66}, "notes_on_the_results": {"notes": ["By their coarse meshes of k-points, the list's energies can be several meV off.", "Spins are opposed in all of the Cr1–Cr1 pairs at 2.71 Å and in all of the Cr2–Cr2 pairs at 2.71 Å. The spins form alternating (110) layers, 1.9 Å apart.", "This is the lowest state found from 23 collinear starts. The list's distances and energies, per Cr, are from rougher runs with fewer k-points, on one structure close to the final one. With the two compared states relaxed and with the full k-points, this state lies 123 meV per Cr below the state whose large Cr spins are parallel. The list leaves out further states, from −179 up."]}}